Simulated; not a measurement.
{"formula": "Dy3FeGaS7", "space_group": "P6_3", "property": "refractive index and optical absorption", "method": {"name": "r²SCAN by independent particles, moved to HSE06's gap, without excitons, local fields, phonons or spin–orbit coupling", "program": "our DFT code", "known_error": "We have no test on magnets or with 4f electrons held in the core, and in our tests on 54 other crystals with direct gaps over 1.2 eV, it missed the refractive index measured below the gap by 3% on average."}, "notes": ["HSE06 can open a false gap in a magnetic chalcogenide, pnictide or intermetallic compound of V, Cr, Fe, Co or Ni that is really a metal, or make a real gap far too wide: in one of our tests three times the measured one.", "The onsets share the error of HSE06's gap. In our tests on 44 magnetic insulators of 3d metals, HSE06 missed the measured gap, mostly an edge of absorption, by 0.7 eV on average, and was usually too wide.", "The remaining notes are on the crystal's structure and ground state.", "Dy is calculated as trivalent, with its 4f electrons held in the core, so their moment and levels are left out. Its PAW file is pslibrary's, regenerated with an added f projector that was set by agreement with VASP.", "r²SCAN can choose the wrong magnetic order, or give one to a crystal that really has none."], "caution": "Some of these results are doubtful; see the notes after them.", "values": {"refractive_index_at_long_wavelengths": 2.43, "electronic_permittivity": 5.89, "refractive_index_at_589_nm": 2.53, "refractive_index_at_589_nm_by_polarisation": {"across c": 2.51, "along c": 2.57}, "birefringence_at_long_wavelengths": 0.053, "birefringence_at_589_nm": 0.074, "abbe_number": null, "onset_of_direct_absorption_at_1_per_μm_eV": 2.86, "onset_above_band_gap_eV": 0.37, "onset_of_direct_absorption_at_10_per_μm_eV": 3.59, "direct_absorption_at_589_nm_per_μm": 0, "efficiency_of_an_ideal_solar_cell_0.5_μm_thick_by_direct_absorption_percent": 3.8}, "structure": {"cell": {"a": 9.6, "c": 6.138}, "sites": [["Dy", "6c", 0.1547, 0.3774, 0], ["Fe", "2a", 0, 0, 0.1722], ["Ga", "2b", "1/3", "2/3", 0.5747], ["S", "2b", "1/3", "2/3", 0.2091], ["S", "6c", 0.0887, 0.5684, 0.7328], ["S", "6c", 0.1031, 0.2383, 0.4124]], "relaxed_in": "r²SCAN", "starting_structure": "a measured one from the Crystallography Open Database"}, "ground_state": {"method": "r²SCAN", "program": "our DFT code", "energy_above_hull_meV_per_atom": null, "magnetic_order_without_4f_moments": "antiferromagnetic", "kind_of_order_is_decided_in_this_method": false}, "notes_on_the_results": {"notes": ["Every transition is moved up by 1.90 eV, which makes the least direct gap 2.79 eV, as in HSE06. The band gap in HSE06 is 2.49 eV, and without phonons nothing is absorbed between the two.", "The transition across r²SCAN's least direct gap, at M, is forbidden or nearly so: its Kane energy 2|p|²/m is under 0.01 eV. No transition at that point up to 3.0 eV higher has a mean Kane energy of 1 eV.", "Some polarisation reaches 1 per μm at 2.83 eV, and at 3.53 eV all of them do, a spread of 0.70 eV. By axis, it is first reached at 2.85 eV across c and 2.88 eV along c. In between, the strongest absorption falls back to 0.42 per μm, at 2.98 eV.", "Up to 10 eV, the mean ε₂, smoothed by 0.1 eV, has peaks of 1.5 at 3.7 eV and 10 at 8.0 eV.", "The mean index rises by 0.0854 from 656 to 486 nm, for an Abbe number of 17.9, which doesn't count, since with phonons the crystal would absorb some of that light across its indirect gap.", "The mean indices, the absorption, its onsets and the efficiency are from n and k averaged over the three principal polarisations, whose permittivities are the eigenvalues of the complex tensor. The electronic permittivity is the mean of those eigenvalues in the static limit, and so needn't be the mean index squared.", "Sunlight (AM1.5G) offers 6.4 mA/cm² above the band gap of 2.49 eV, of which a film 500 nm thick on a mirror, with no reflection at its front, absorbs 1.9 by direct transitions. With only the radiative loss of a perfect absorber with that gap, a film's efficiency would be 3.8%. That is as uncertain as the absorption near the edge.", "The shift exceeds the gap that it corrects, so the strength of the absorption near the edge is uncertain. Where that absorption is strong, the index is uncertain too, even at long wavelengths. In a magnet one shift for all transitions is crude, and those within an ion's own shell, which colour many such crystals, are missing. Its magnetic order, with its orbitals, has less symmetry than the given structure, and so adds to any difference between polarisations. Domains, or warmth, would average that part out. The 4f electrons of Dy are held in the core, so every transition from or to them is missing, and the real crystal can absorb light below these onsets.", "The order of its spins splits polarisations that the given structure makes alike, so the spread of the onsets is unsure, and the birefringence may owe something to that order.", "The remaining notes are on the crystal's structure and ground state.", "The magnetic order is undecided, since the states that were compared may fill their orbitals differently.", "A distortion to a lower symmetry strains the crystal by up to 0.5% and shifts atoms by up to 0.04 Å, which is averaged out in the structure that is given.", "Without a U, the gap in r²SCAN of a compound with moments on an open d shell can be several times too narrow."]}, "run_times": {"this_property": ["Our DFT code, HSE06 single point with band energies (24 atoms, 20 k-points, bands at 2 k-points, spin-polarised): 44 min on 16 vCPUs (Intel Xeon).", "Our DFT code, HSE06 single point with band energies (24 atoms, 20 k-points, bands at 2 k-points, spin-polarised): 12 min on 32 vCPUs (Intel Xeon).", "Our DFT code, PBEsol+U single point, 2 runs (24 atoms, 9 k-points, spin-polarised): 19 to 71 s each on 16 vCPUs (Intel Xeon).", "Our DFT code, PBEsol+U search for the lowest filling of the orbitals (24 atoms, 9 k-points, spin-polarised, light settings): 52 s on 16 vCPUs (Intel Xeon).", "Our DFT code, r²SCAN single point with independent-particle optics, 2 runs (24 atoms, 80 k-points, spin-polarised): 3.6 min (1 k-point for the optics, 74 empty bands) and 92 min (134 empty bands, k·p interpolation between the k-points) on 16 vCPUs (Intel Xeon).", "Together these used 44 vCPU-hours."]}}